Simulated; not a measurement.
{"formula": "Pb5(PO4)3Cl", "space_group": "P6_3/m", "property": "refractive index and optical absorption", "method": {"name": "r²SCAN with spin–orbit coupling, by independent particles, with the shift that would give HSE06's gap without the coupling, and without excitons, local fields or phonons", "program": "dft", "known_error": "In our tests it missed 15 measured gaps of compounds of Tl, Pb or Bi by 0.4 eV on average, mostly too low, and eight refractive indices were 4% too high."}, "notes": ["Each transition is smeared by 0.1 eV, which limits how well an onset is placed.", "In our tests on five halides of Tl or Pb, HSE06's gap with the coupling was 0.4 to 1.0 eV narrower than the measured one.", "The remaining notes are on the crystal's structure and ground state.", "The gap in r²SCAN is typically 20 to 30% too narrow, by our tests.", "With spin–orbit coupling a gap in r²SCAN is usually too narrow, so it needn't be nearer the real one than the gap without."], "caution": "The crystal's structure or ground state is in some doubt; see the notes after the results.", "values": {"refractive_index_at_long_wavelengths": 2.04, "electronic_permittivity": 4.16, "refractive_index_at_589_nm": 2.1, "refractive_index_at_589_nm_by_polarisation": {"across c": 2.09, "along c": 2.1}, "birefringence_at_long_wavelengths": 0.005, "birefringence_at_589_nm": 0.005, "abbe_number": 26, "onset_of_direct_absorption_at_1_per_μm_eV": 4.63, "onset_above_band_gap_eV": 0.46, "onset_of_direct_absorption_at_10_per_μm_eV": 4.92, "direct_absorption_at_589_nm_per_μm": 0, "efficiency_of_an_ideal_solar_cell_0.5_μm_thick_by_direct_absorption_percent": 0.0}, "measured": ["Measured: refractive index 2.05 (pyromorphite, single crystal, at 589 nm).", "Measured: refractive index 2.058 (apatite, at 589 nm, in the basal plane).", "Measured: refractive index 2.048 (apatite, at 589 nm, along c).", "Measured: refractive index 2.0488 (pyromorphite, at 589 nm, along c).", "Measured: refractive index 2.06 (pyromorphite, at 589 nm).", "Measured: refractive index 2.05 (pyromorphite, single crystal, at 589 nm, in the basal plane, 298 K).", "Measured: refractive index 2.048 (pyromorphite, at 589 nm, along c, natural mineral).", "Measured: size of the birefringence 0.01 (pyromorphite, at 589 nm, uniaxial negative).", "Measured: size of the birefringence 0.011 (pyromorphite, at 589 nm)."], "structure": {"cell": {"a": 10.041, "c": 7.312}, "sites": [["Pb", "4f", "1/3", "2/3", 0.0053], ["Pb", "6h", 0.257, 0.0108, 0.25], ["P", "6h", 0.4108, 0.3778, 0.25], ["O", "6h", 0.1417, 0.6549, 0.25], ["O", "6h", 0.5279, 0.1186, 0.25], ["O", "12i", 0.0889, 0.3612, 0.5798], ["Cl", "2b", 0, 0, 0]], "relaxed_in": "r²SCAN", "starting_structure": "a measured one from the Crystallography Open Database"}, "ground_state": {"method": "r²SCAN", "program": "dft", "energy_above_hull_meV_per_atom": 0, "magnetic_order": "none"}, "notes_on_the_results": {"notes": ["Every transition is moved up by 0.77 eV, which without the coupling would make the least direct gap 4.82 eV, as in HSE06. The coupling narrows r²SCAN's least direct gap by 0.42 eV, to 3.63 eV, which the shift makes 4.40 eV. It narrows r²SCAN's band gap by 0.42 eV, and the same change turns the 4.58 eV in HSE06 into 4.16 eV.", "The polarisations' onsets lie close together: their spread, from where one reaches 1 per μm to where all do, is 0.06 eV.", "Up to 11 eV, the mean ε₂, smoothed by 0.1 eV, has peaks of 4.5 at 5.5 eV and 5.4 at 7.5 eV.", "Without the coupling, by the same functional and shift, absorption would reach 1 per μm at 5.07 eV, which is 0.49 eV above its band gap of 4.58 eV; the spread between polarisations would be 0.16 eV; the index at 589 nm would be 2.05; the Abbe number would be 31.6; a film's efficiency would be 0.0%.", "The remaining notes are on the crystal's structure and ground state.", "The ground state's band edges weren't searched for again with spin–orbit coupling, so its gap with that may be too wide."]}, "run_times": {"this_property": ["r²SCAN single point (42 atoms, 36 k-points): 28 s on 4 vCPUs (AMD EPYC).", "r²SCAN single point (42 atoms, 80 k-points): 14 s on 16 vCPUs (AMD EPYC).", "HSE06 single point with band energies (42 atoms, 12 k-points, bands at 6 k-points): 51 s on 16 vCPUs (AMD EPYC).", "r²SCAN+SOC single point with band energies (42 atoms, 36 k-points, with a search for the band edges over many further k-points): 38 s on 16 vCPUs (AMD EPYC).", "r²SCAN+SOC single point with independent-particle optics (42 atoms, 36 k-points, 972-point k-mesh for the optics, 594 bands): 22 min on 16 vCPUs (AMD EPYC).", "r²SCAN single point with independent-particle optics (42 atoms, 36 k-points, 972-point k-mesh for the optics, 297 bands): 2.1 min on 16 vCPUs (AMD EPYC).", "r²SCAN single point with independent-particle optics (42 atoms, 36 k-points, 297 bands, k·p interpolation between the k-points): 3.4 min on 4 vCPUs (AMD EPYC).", "Together these used 7.1 vCPU-hours."]}}